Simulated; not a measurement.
{"formula": "C13H6O4S5", "space_group": "Cm", "property": "spin–orbit splittings at the band edges", "method": {"name": "r²SCAN with spin–orbit coupling", "program": "dft", "known_error": "In our tests on 11 semiconductors with no atom heavier than tellurium, r²SCAN's split-off energies were typically 5% under the measured ones (in Carrier and Wei, arXiv:cond-mat/0403409), while its gaps are usually too narrow, and its spin splittings have had only one test against measurement (Sakano et al., arXiv:1205.3005)."}, "notes": ["The bands, and so the gap, were made self-consistent with spin–orbit coupling, with no atom moved.", "Coordinates of k are in the reciprocal axes of the conventional cell.", "The remaining notes are on the crystal's structure and ground state.", "In a crystal of molecules, the gap in r²SCAN+rVV10 was typically 35 to 45% narrower than by G₀W₀ in our tests."], "structure": {"cell": {"a": 7.026, "b": 24.541, "c": 4.756, "beta": 118.02}, "sites": [["C", "2a", 0, 0, 0], ["C", "4b", 0.0096, 0.3425, 0.8333], ["C", "4b", 0.1401, 0.373, 0.1187], ["C", "4b", 0.2114, 0.4721, 0.4319], ["C", "4b", 0.2728, 0.1913, 0.3628], ["C", "4b", 0.3258, 0.1447, 0.5588], ["C", "4b", 0.4261, 0.2295, 0.5298], ["H", "4b", 0.1374, 0.1964, 0.129], ["H", "4b", 0.2416, 0.1061, 0.504], ["H", "4b", 0.4485, 0.2712, 0.479], ["O", "4b", 0.072, 0.2903, 0.8159], ["O", "4b", 0.3115, 0.3583, 0.3367], ["S", "2a", 0.1887, 0, 0.3759], ["S", "4b", 0.0092, 0.4363, 0.1177], ["S", "4b", 0.3987, 0.4411, 0.7824]], "relaxed_in": "r²SCAN+rVV10", "starting_structure": "a measured one from the Crystallography Open Database"}, "values": {"r²SCAN_gap_without_the_coupling_eV": 2.14, "r²SCAN_gap_with_the_coupling_eV": 2.14, "valence_top_at": "near k = (0.54, 0.96, −0.33)", "conduction_bottom_at": "near k = (0.48, 0.98, −0.42)", "valence_spin_splitting_meV": 1, "conduction_spin_splitting_meV": 1}, "ground_state": {"method": "r²SCAN+rVV10", "program": "dft", "energy_above_hull_meV_per_atom": 331, "magnetic_order": "none"}, "notes_on_the_results": {"notes": ["Without the coupling, neither edge is a threefold level that lies clear of the other bands, so no split-off energy is given.", "Spins at the valence edge: the band's two branches lie within 1 meV of each other. The edge is a valley away from the k-points at which time reversal makes them meet, so it has no linear coefficient.", "Spins at the conduction edge: the band's two branches lie 1.0 meV apart. The edge lies 0.169 Å⁻¹ from the zone-boundary point k = (0.5, 0.5, −0.5), where time reversal makes them meet, and 10 meV lower than the band there. That is more than the splitting, so the edge has been moved by something else, and no linear coefficient describes it.", "The remaining notes are on the crystal's structure and ground state.", "Its volume ends 6% smaller than in the measured structure from which it began. The calculation leaves out thermal and zero-point expansion."]}, "run_times": {"this_property": ["r²SCAN single point (28 atoms, 30 k-points): 16 s on 4 vCPUs (AMD EPYC).", "r²SCAN single point (28 atoms, 120 k-points): 15 s on 16 vCPUs (AMD EPYC).", "r²SCAN single point with band energies, 3 runs (28 atoms, 30 k-points): from 11 s (bands at 17 k-points) to 21 s (bands at 94 k-points) on 16 vCPUs (AMD EPYC), summing to 47 s.", "r²SCAN+SOC single point with band energies (28 atoms, 30 k-points, with a search for the band edges over many further k-points): 59 s on 16 vCPUs (AMD EPYC).", "Together these used 33 vCPU-minutes."]}}